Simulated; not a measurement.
{"formula": "Hf3Cu5", "space_group": "P4/mmm", "property": "Bader charges", "method": {"name": "r²SCAN, with Bader's analysis of the density", "program": "our DFT code", "known_error": "In our tests on over 100 crystals, our DFT code's and VASP's mean charges of an element differed by 0.01 e in the median, and by about 0.3 e at most, in perchlorates, where our DFT code's match a calculation with all the electrons."}, "notes": ["Sites are numbered by element in the order of the structure's list, and are given only where an element's atoms differ by 0.05 e or more.", "A Bader charge is not an oxidation state: in a salt it's usually smaller, and in an alloy it also counts how the atoms share the space.", "Our own script averages the atoms' charges, and gives any maximum of the density on a bond between two like atoms of a non-metal or metalloid to those atoms.", "Electrons between the atoms, as in an electride, count as an atom's unless the density has a maximum there.", "The values leave out spin–orbit coupling."], "caution": "The crystal's structure or ground state is in some doubt; see the notes after the results.", "structure": {"cell": {"a": 3.235, "c": 11.702}, "sites": [["Hf", "1a", 0, 0, 0], ["Hf", "2h", 0.5, 0.5, 0.3634], ["Cu", "1b", 0, 0, 0.5], ["Cu", "2g", 0, 0, 0.232], ["Cu", "2h", 0.5, 0.5, 0.129]], "relaxed_in": "r²SCAN", "starting_structure": "a calculated one from the Alexandria database"}, "values": {"mean_charges_e": {"Hf": 1.37, "Cu": -0.82}, "charges_of_unlike_sites_e": {"Cu1": -1.22, "Cu2": -0.74, "Cu3": -0.7}, "mean_basin_volumes_Å3": {"Hf": 14.6, "Cu": 15.7}}, "ground_state": {"method": "r²SCAN", "program": "our DFT code", "energy_above_hull_meV_per_atom": 60, "magnetic_order": "antiferromagnetic", "kind_of_order_is_decided_in_this_method": false}, "notes_on_the_results": {"notes": ["The remaining notes are on the crystal's structure and ground state.", "The magnetic order is undecided, since the lowest states are too close to rank with confidence. DFT often gives a metal weak moments that the real one lacks, so this one's may not be real."]}, "run_times": {"this_property": ["Our DFT code, r²SCAN single point with Bader charges (16 atoms, 484 k-points, spin-polarised): 72 s on 16 vCPUs (Intel Xeon)."]}}